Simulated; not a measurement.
{"series": "Responses to fields and strains: Hf0.5Zr0.5O2 with 1 Zn on cation sites and 1 anion vacancy, in a cell of 32 formula units, as a (111) film", "what_changes": "the strain", "about": "These values are gathered from the members' own records, and the series may have further members that aren't given here. A pair of members is compared in the methods that have both. The methods disagree on it if two put it in opposite orders, each by more than any stated margin, and it's otherwise too close to tell if one is within that margin. Signs are counted likewise. A percentage is null where the mean size is within the margin. Agreement between methods doesn't show that they're right.", "quantities": [{"quantity": "the polar phase's static permittivity normal to the film", "methods_and_checks": ["DFT, for one domain at 0 K, from structures that the learned potential PET-MAD proposed. Each functional has its own relaxations. Against measurements, the static permittivity of stress-free cells in r²SCAN+rVV10 had errors of −31 to +145% (8 values) in HfO2 and its alloys and −11 to +27% (6 values) in ZrO2 and its alloys."], "members": [{"member": "-2%", "r²SCAN+rVV10": 23.5, "r²SCAN": 24.2, "PBEsol": 24.8, "LDA": 23.4}, {"member": "0%", "r²SCAN+rVV10": 23.2, "r²SCAN": 23.8, "PBEsol": 24.5, "LDA": 23.1}, {"member": "2%", "r²SCAN+rVV10": 24.3, "r²SCAN": 24.8, "PBEsol": 25.6, "LDA": 25.1}], "agreement": {"margin": 0.2, "all methods": {"on_each_member's_sign": {"agree": 3, "disagree": 0}, "on_each_pair's_order": {"agree": 3, "disagree": 0}}, "r²SCAN against r²SCAN+rVV10": {"on_each_member's_sign": {"agree": 3, "disagree": 0}, "on_each_pair's_order": {"agree": 3, "disagree": 0}, "mean_difference": 0.6, "mean_absolute_difference_as_percent_of_the_mean_size": 2.5, "mean_absolute_difference_in_changes_between_members_as_percent_of_their_mean_size": 18.2}, "PBEsol against r²SCAN+rVV10": {"on_each_member's_sign": {"agree": 3, "disagree": 0}, "on_each_pair's_order": {"agree": 3, "disagree": 0}, "mean_difference": 1.3, "mean_absolute_difference_as_percent_of_the_mean_size": 5.5, "mean_absolute_difference_in_changes_between_members_as_percent_of_their_mean_size": 0.0}, "LDA against r²SCAN+rVV10": {"on_each_member's_sign": {"agree": 3, "disagree": 0}, "on_each_pair's_order": {"agree": 3, "disagree": 0}, "mean_difference": 0.2, "mean_absolute_difference_as_percent_of_the_mean_size": 1.4, "mean_absolute_difference_in_changes_between_members_as_percent_of_their_mean_size": 81.8}}}, {"quantity": "the polar phase's e33, in C/m²", "methods_and_checks": ["DFT, for one domain at 0 K, from structures that the learned potential PET-MAD proposed. Each functional has its own relaxations. Signs are for an axis along the polarisation, as counted from the fluorite structure. This quantity wasn't checked against measurements in HfO2 or ZrO2."], "members": [{"member": "-2%", "r²SCAN+rVV10": -1.91, "r²SCAN": -1.65, "PBEsol": -1.82, "LDA": -2.15}, {"member": "0%", "r²SCAN+rVV10": -1.41, "r²SCAN": -1.25, "PBEsol": -1.34, "LDA": -1.54}, {"member": "2%", "r²SCAN+rVV10": -1.25, "r²SCAN": -1.28, "PBEsol": -1.2, "LDA": -1.17}], "agreement": {"margin": 0.015, "all methods": {"on_each_member's_sign": {"agree": 3, "disagree": 0}, "on_each_pair's_order": {"agree": 2, "disagree": 1}}, "r²SCAN against r²SCAN+rVV10": {"on_each_member's_sign": {"agree": 3, "disagree": 0}, "on_each_pair's_order": {"agree": 2, "disagree": 1}, "mean_difference": 0.13, "mean_absolute_difference_as_percent_of_the_mean_size": 9.8, "mean_absolute_difference_in_changes_between_members_as_percent_of_their_mean_size": 43.9}, "PBEsol against r²SCAN+rVV10": {"on_each_member's_sign": {"agree": 3, "disagree": 0}, "on_each_pair's_order": {"agree": 3, "disagree": 0}, "mean_difference": 0.07, "mean_absolute_difference_as_percent_of_the_mean_size": 4.6, "mean_absolute_difference_in_changes_between_members_as_percent_of_their_mean_size": 6.1}, "LDA against r²SCAN+rVV10": {"on_each_member's_sign": {"agree": 3, "disagree": 0}, "on_each_pair's_order": {"agree": 3, "disagree": 0}, "mean_difference": -0.0967, "mean_absolute_difference_as_percent_of_the_mean_size": 9.8, "mean_absolute_difference_in_changes_between_members_as_percent_of_their_mean_size": 48.5}}}, {"quantity": "the polar phase's d33 with its plane clamped, in pm/V", "methods_and_checks": ["DFT, for one domain at 0 K, from structures that the learned potential PET-MAD proposed. Each functional has its own relaxations. Signs are for an axis along the polarisation, as counted from the fluorite structure. This quantity wasn't checked against measurements in HfO2 or ZrO2."], "members": [{"member": "-2%", "r²SCAN+rVV10": -3.5, "r²SCAN": -3.77, "PBEsol": -3.47, "LDA": -3.15}, {"member": "0%", "r²SCAN+rVV10": -2.0, "r²SCAN": -2.26, "PBEsol": -1.9, "LDA": -1.51}, {"member": "2%", "r²SCAN+rVV10": 0.22, "r²SCAN": -0.44, "PBEsol": 0.33, "LDA": 2.0}], "agreement": {"margin": 0.05, "all methods": {"on_each_member's_sign": {"agree": 2, "disagree": 1}, "on_each_pair's_order": {"agree": 3, "disagree": 0}}, "r²SCAN against r²SCAN+rVV10": {"on_each_member's_sign": {"agree": 2, "disagree": 1}, "on_each_pair's_order": {"agree": 3, "disagree": 0}, "mean_difference": -0.397, "mean_absolute_difference_as_percent_of_the_mean_size": 20.8, "mean_absolute_difference_in_changes_between_members_as_percent_of_their_mean_size": 10.8}, "PBEsol against r²SCAN+rVV10": {"on_each_member's_sign": {"agree": 3, "disagree": 0}, "on_each_pair's_order": {"agree": 3, "disagree": 0}, "mean_difference": 0.08, "mean_absolute_difference_as_percent_of_the_mean_size": 4.2, "mean_absolute_difference_in_changes_between_members_as_percent_of_their_mean_size": 2.2}, "LDA against r²SCAN+rVV10": {"on_each_member's_sign": {"agree": 3, "disagree": 0}, "on_each_pair's_order": {"agree": 3, "disagree": 0}, "mean_difference": 0.873, "mean_absolute_difference_as_percent_of_the_mean_size": 45.8, "mean_absolute_difference_in_changes_between_members_as_percent_of_their_mean_size": 38.4}}}, {"quantity": "the tetragonal phase's static permittivity normal to the film, with its fourfold axis at about 55° to the film's normal", "methods_and_checks": ["DFT, for one domain at 0 K, from structures that the learned potential PET-MAD proposed. Each functional has its own relaxations. Against measurements, the static permittivity of stress-free cells in r²SCAN+rVV10 had errors of −31 to +145% (8 values) in HfO2 and its alloys and −11 to +27% (6 values) in ZrO2 and its alloys."], "members": [{"member": "-2%", "note": "In every method the tetragonal cell has distorted with the cell's own period, and only 41 to 63% of the Hf and Zr that could have eight bonds keep them. That can halve its permittivity.", "r²SCAN+rVV10": 38.3, "r²SCAN": 28.3, "PBEsol": 38.0, "LDA": 39.6}, {"member": "0%", "r²SCAN+rVV10": 63.0, "r²SCAN": 78.9, "PBEsol": 70.3, "LDA": 48.4}, {"member": "2%", "note": "In every method the tetragonal cell has distorted with the cell's own period, and only 33 to 59% of the Hf and Zr that could have eight bonds keep them. That can halve its permittivity.", "r²SCAN+rVV10": 30.3, "r²SCAN": 30.2, "PBEsol": 28.3, "LDA": 26.6}], "agreement": {"margin": 0.5, "all methods": {"on_each_member's_sign": {"agree": 3, "disagree": 0}, "on_each_pair's_order": {"agree": 2, "disagree": 1}}, "r²SCAN against r²SCAN+rVV10": {"on_each_member's_sign": {"agree": 3, "disagree": 0}, "on_each_pair's_order": {"agree": 2, "disagree": 1}, "mean_difference": 1.93, "mean_absolute_difference_as_percent_of_the_mean_size": 19.8, "mean_absolute_difference_in_changes_between_members_as_percent_of_their_mean_size": 79.2}, "PBEsol against r²SCAN+rVV10": {"on_each_member's_sign": {"agree": 3, "disagree": 0}, "on_each_pair's_order": {"agree": 3, "disagree": 0}, "mean_difference": 1.67, "mean_absolute_difference_as_percent_of_the_mean_size": 7.3, "mean_absolute_difference_in_changes_between_members_as_percent_of_their_mean_size": 28.4}, "LDA against r²SCAN+rVV10": {"on_each_member's_sign": {"agree": 3, "disagree": 0}, "on_each_pair's_order": {"agree": 3, "disagree": 0}, "mean_difference": -5.67, "mean_absolute_difference_as_percent_of_the_mean_size": 14.9, "mean_absolute_difference_in_changes_between_members_as_percent_of_their_mean_size": 48.6}}}, {"quantity": "the monoclinic phase's static permittivity normal to the film, with its long axis (when stress-free) at about 55° to the film's normal, its twofold axis at about 55° to the film's normal and the normal within its acute angle", "methods_and_checks": ["DFT, for one domain at 0 K, from structures that the learned potential PET-MAD proposed. Each functional has its own relaxations. Against measurements, the static permittivity of stress-free cells in r²SCAN+rVV10 had errors of −31 to +145% (8 values) in HfO2 and its alloys and −11 to +27% (6 values) in ZrO2 and its alloys."], "members": [{"member": "-2%", "note": "In every method the monoclinic cell lies 36 to 43% of the way from the pure phase to the tetragonal phase, so its permittivity can be far from an undistorted one's.", "r²SCAN+rVV10": 21.1, "r²SCAN": 20.7, "PBEsol": 21.4}, {"member": "0%", "note": "In every method the monoclinic cell lies 30 to 35% of the way from the pure phase to the tetragonal phase, so its permittivity can be far from an undistorted one's.", "r²SCAN+rVV10": 22.7, "r²SCAN": 22.0, "PBEsol": 22.3, "LDA": 22.5}], "agreement": {"margin": 0.2, "all methods": {"on_each_member's_sign": {"agree": 2, "disagree": 0}, "on_each_pair's_order": {"agree": 1, "disagree": 0}}, "r²SCAN against r²SCAN+rVV10": {"on_each_member's_sign": {"agree": 2, "disagree": 0}, "on_each_pair's_order": {"agree": 1, "disagree": 0}, "mean_difference": -0.55, "mean_absolute_difference_as_percent_of_the_mean_size": 2.5, "mean_absolute_difference_in_changes_between_members_as_percent_of_their_mean_size": 18.7}, "PBEsol against r²SCAN+rVV10": {"on_each_member's_sign": {"agree": 2, "disagree": 0}, "on_each_pair's_order": {"agree": 1, "disagree": 0}, "mean_difference": -0.05, "mean_absolute_difference_as_percent_of_the_mean_size": 1.6, "mean_absolute_difference_in_changes_between_members_as_percent_of_their_mean_size": 43.7}}}]}